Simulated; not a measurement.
{"formula": "Be", "space_group": "P6_3/mmc", "property": "the optical frequencies, with the atoms that move in each", "method": {"name": "lattice dynamics at Γ, starting from the crystal as relaxed in r²SCANh", "program": "our DFT code", "run_in": "r²SCANh", "as_run": ["Our DFT code calculated the vibrations at Γ from displacements in r²SCANh, for the relaxed crystal. No second code here has checked a metal's vibrations in a hybrid."], "in_general": "The harmonic frequencies at the zone centre of the primitive cell are calculated in the ground state's own method and magnetic order, for a metal or an insulator. They leave out the longitudinal shift, anharmonicity and the rest of the zone, so they can't show that a crystal is stable. Against 15 or more crystals' measurements, r²SCAN's and HSE06's highest frequency was typically 2 or 3% off, more if soft. Our DFT code gives the force constants, or VASP the forces on displaced atoms, from which our own scripts take them. The scripts impose the crystal's symmetry and the acoustic sum rule, and find the modes."}, "notes": ["Our DFT code calculated the vibrations at Γ from displacements in r²SCANh, for the relaxed crystal. No second code here has checked a metal's vibrations in a hybrid."], "values": {"lowest_optical_vibration_at_Γ_in_cm⁻¹": 480, "highest_vibration_at_Γ_without_the_longitudinal_shift_in_cm⁻¹": 720}, "structure": {"cell": {"a": 2.265, "c": 3.557}, "sites": [["Be", "2c", "1/3", "2/3", 0.25]], "relaxed_in": "r²SCANh", "starting_structure": "a measured one from the Crystallography Open Database"}, "notes_on_the_results": {"notes": ["Optical vibrations at Γ in cm⁻¹: 480 (×2), 720.", "The root mean square of all the frequencies at Γ, with the three acoustic ones as zero, is 404 cm⁻¹."]}, "run_times": {"this_calculation": ["Our DFT code, r²SCANh finite-difference Γ-point phonons with their ground state (2 atoms, 15,138 k-points): 89 s on 32 vCPUs (AMD EPYC).", "Our DFT code, r²SCAN single point with band energies (2 atoms, 3,179 k-points, bands at 870 k-points): 2 s on 4 vCPUs (AMD EPYC).", "Together these used 48 vCPU-minutes."]}}